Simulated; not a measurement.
{"formula": "Y2PdAu3", "space_group": "Pmm2", "property": "optical response and colour of a metal", "method": {"name": "r²SCAN", "program": "dft", "known_error": "In our tests on 21 metals, its reflectance near 633 nm missed the measured one by 4 percentage points in the median, but by 19 to 28 in copper, TiN and AuAl₂, and in an earlier test by 38 in VN."}, "notes": ["The spectrum is that of independent particles, without local fields or spin–orbit coupling. The free electrons' damping isn't calculated, but taken as 0.1 eV. The transitions between bands are smeared by 0.1 eV, and their lifetimes, which would smooth peaks and dips, are left out.", "A reflectance is a flat surface's at normal incidence, and the colour is that of its mirror reflection in daylight. They and ε are means over polarisations. The film is free-standing and has that mean ε, and the sunlight is AM1.5G. The sphere is far smaller than the wavelength, and a value for a range is a mean over photon energy.", "r²SCAN puts the filled d bands of Au too high, so any transitions from them begin too low, in a true metal by some tenths of an eV.", "The lowest plasmon is taken as the first energy at which ε₁ rises through zero with an ε₂ under 2, or under 5 if that zero is sharp. The strongest peak of energy loss can lie far higher. Over 8 eV ε₁ often grazes zero, so the plasmon can be many eV wide, and another zero could have counted. Its energy hasn't been tested against measurement."], "caution": "The crystal's structure or ground state is in some doubt; see the notes after the results.", "structure": {"cell": {"a": 3.534, "b": 4.145, "c": 8.867}, "sites": [["Y", "1a", 0, 0, 0], ["Y", "1b", 0, 0.5, 0.4768], ["Pd", "1c", 0.5, 0, 0.3435], ["Au", "1c", 0.5, 0, 0.6443], ["Au", "1d", 0.5, 0.5, 0.1525], ["Au", "1d", 0.5, 0.5, 0.8421]], "relaxed_in": "r²SCAN", "starting_structure": "a guess, made by putting other elements into a known structure and scaling its cell"}, "values": {"unscreened_plasma_energy_of_free_electrons_eV": 5.02, "least_unscreened_plasma_energy_over_polarisations_eV": 4.57, "polarisation_of_plasmon_and_onset": "along c", "lowest_plasmon_eV": 10.48, "interband_onset_eV": null, "reflectance_percent": {"450 nm": 38, "550 nm": 46, "633 nm": 52, "650 nm": 53}, "permittivity_at_633_nm": {"ε1": -3.4, "ε2": 12}, "interband_ε2": {"0.5 eV": 42, "0.75 eV": 28, "1 eV": 20, "1.25 eV": 17, "1.5 eV": 15, "2 eV": 11, "3 eV": 9.7, "5 eV": 7.1}, "plasmonic_quality_−ε1/ε2_at_633_nm": 0.29, "colour_CIELAB": {"L*": 74, "a*": 4, "b*": 10, "C*": 10}, "sunlight_absorbed_by_an_opaque_piece_percent": 42, "daylight_through_a_10_nm_film_percent": 41, "width_of_hyperbolic_range_eV": 0.0, "absorption_of_a_small_sphere_in_water_um2_per_um3": {"400 to 700 nm": 23, "700 to 1350 nm": 7.8}, "mean_interband_ε2_from_800_to_2500_nm": 23}, "ground_state": {"method": "r²SCAN", "program": "dft", "energy_above_hull_meV_per_atom": 102, "magnetic_order": "none"}, "notes_on_the_results": {"notes": ["The free electrons' plasma energy is 5.02 eV (4.6 along a, 5.2 along b and 5.3 along c). The plasmon is given for light polarised along c, where the crystal conducts best. That polarisation's ε₁ first rises through zero at 2.21 eV, but with an ε₂ of 9.4 that is too damped to count as a plasmon. The lowest zero that is sharp, or has little loss, is the plasmon at 10.48 eV.", "For light polarised along c, the ε₂ of the transitions between bands is already over 1 at 0.3 eV, the lowest energy that is looked at, so no onset is given. A clear window, in which it stays under 1 just above the plasmon, is looked for only where the plasmon lies under 5 eV.", "At 633 nm, by axis, ε is −0.70 + 13i along a, −6.6 + 12i along b and −2.9 + 10i along c. Depending on the polarisation, it reflects 47% along a, 59% along b and 50% along c, a contrast of 12 points.", "The absorption of a small sphere of it in water has no strong, clear peak between 0.5 and 5 eV, but rises to 65 μm² per μm³ by 5 eV. The sphere's plasmon needs ε₁ near −3.5 and a small ε₂.", "From 2.96 eV to 3.59 eV, ε₁ is negative for one polarisation and positive for another, and that is the widest of several such stretches. But to count as hyperbolic it has to be larger in size than ε₂ in both, and no such range is 0.05 eV wide. Within that stretch it comes nearest at 3.28 eV, where ε is 2.7 + 9.1i along a, 0.33 + 11i along b and −1.0 + 9.6i along c.", "The remaining notes are on the crystal's structure and ground state.", "The crystal's relaxation moved far from the starting structure."]}, "run_times": {"this_property": ["r²SCAN single point with independent-particle optics (6 atoms, 432 k-points, 104 bands, k·p interpolation between the k-points): 95 s on 4 vCPUs (AMD EPYC)."]}}